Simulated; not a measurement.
{"formula": "Ag6BiF12", "space_group": "P-1", "property": "surface energy and band edges", "of": {"face": "(0 1 0)", "termination": "half a plane of F, with Ag at 0.74 Å, half a plane of F at 1.07 Å and Ag at 1.30 Å beneath it as cut"}, "method": {"name": "r²SCAN on a slab", "program": "dft", "known_error": "Magnets with a gap are untested, and on ten faces of other crystals ionisation energies were on average 0.8 eV too low in r²SCAN and 0.4 eV off in HSE06, and up to 1.7 and 1.1 too low."}, "notes": ["Those differ slightly, which adds to the error of any difference between the runs, and can by itself fail a check.", "The slab was started in the crystal's magnetic order, and no other was tried at the face.", "The moments are sizes, for each element's outermost atoms, however deep those lie. Each is within a sphere whose radius is about 0.4 of its atom's shortest bond, so a change in that bond at the face changes the value by that alone.", "The cut isn't flat, but goes round some atoms.", "The slab's atoms weren't shaken in DFT, so any distortion that orders the orbitals at the face may have been missed. In our tests with a U on six faces whose ions have a choice of orbitals, shaking lowered two surface energies, by 12 and 23%.", "The slab is bare and stoichiometric. A learned potential (PET-OMat) chose its cut and starting positions, from which r²SCAN relaxed it, with its middle held. A reconstruction may have been missed.", "The remaining notes are on the crystal's structure and ground state.", "r²SCAN can choose the wrong magnetic order, or give one to a crystal that really has none."], "caution": "Some of these results are doubtful; see the notes after them.", "values": {"surface_energy_J_per_m2": 0.34, "ionisation_energy_eV": 6.66, "electron_affinity_eV": 6.41, "gap_at_face_eV": 0.26, "tensile_surface_stress_averaged_over_directions_N_per_m": 0.2, "outer_atoms_move_out_from_slab_middle_A": {"F": -0.19}, "moment_within_spheres_of_topmost_atoms_μB": {"Ag": 0.49}, "their_moment_within_spheres_in_the_crystal_μB": {"Ag": 0.42}}, "structure": {"cell": {"a": 6.767, "b": 8.633, "c": 10.451, "alpha": 92.17, "beta": 90.08, "gamma": 106.97}, "sites": [["Ag", "2i", 0.0819, 0.4703, 0.3295], ["Ag", "2i", 0.0925, 0.9916, 0.838], ["Ag", "2i", 0.1887, 0.4027, 0.9823], ["Ag", "2i", 0.1938, 0.8712, 0.4791], ["Ag", "2i", 0.3554, 0.298, 0.6029], ["Ag", "2i", 0.3765, 0.7844, 0.1097], ["Bi", "2i", 0.4542, 0.2133, 0.2365], ["F", "2i", 0.0744, 0.3488, 0.5089], ["F", "2i", 0.0784, 0.5604, 0.143], ["F", "2i", 0.1107, 0.026, 0.612], ["F", "2i", 0.1237, 0.2449, 0.1677], ["F", "2i", 0.1857, 0.944, 0.1808], ["F", "2i", 0.2279, 0.7083, 0.6886], ["F", "2i", 0.2842, 0.2343, 0.8362], ["F", "2i", 0.3143, 0.7211, 0.3578], ["F", "2i", 0.3676, 0.935, 0.892], ["F", "2i", 0.4171, 0.0985, 0.4324], ["F", "2i", 0.44, 0.4305, 0.3469], ["F", "2i", 0.4648, 0.6327, 0.9321]], "relaxed_in": "r²SCAN", "starting_structure": "a calculated one from the Alexandria database", "slab": {"atoms": 228, "thickness_A": 24.8, "surface_cell": {"a": 12.44, "b": 12.46, "gamma": 114.2}}}, "ground_state": {"method": "r²SCAN", "program": "dft", "energy_above_hull_meV_per_atom": 30, "magnetic_order": "antiferromagnetic", "kind_of_order_is_decided_in_this_method": false}, "notes_on_the_results": {"notes": ["HSE06 wasn't run on this slab, and so gives no band edges, but it gives the crystal a gap of 0.99 eV.", "The surface stress isn't converged with thickness: a thinner slab gives 0.4 N/m.", "The cut breaks 14.1 Ag–F (2.28 to 2.39 Å) bonds per nm², besides 2.8 Ag–F (2.68 Å) contacts, for the two new faces together.", "The values leave out spin–orbit coupling, which takes the crystal's gap from 0.26 to 0.25 eV, and can move both band edges.", "Another cut of this face, which the learned potential puts about as low or lower, wasn't calculated to the end or failed a check.", "The remaining notes are on the crystal's structure and ground state.", "The crystal's relaxation began in space group R-3 with 19 atoms in the primitive cell, and didn't keep that symmetry.", "Against the structure on which the magnetic orders were first compared, the lowest one's relaxation strains the crystal by up to 2.0% and shifts atoms by up to 1.49 Å.", "The ground state's band edges weren't searched for again with spin–orbit coupling, so its gap with that may be too wide.", "Without a U, the gap in r²SCAN of a compound with moments on an open d shell can be several times too narrow."]}, "run_times": {"this_property": ["The learned potential PET-OMat, first guess at the structure, which DFT may not use (76 atoms): 19 s on 4 vCPUs (AMD EPYC).", "The learned potential PET-OMat, screening and relaxations of candidate slabs, 6 runs: from 8 s (at most 96 atoms) to 11 min (at most 178 atoms, 7 faces) on 16 vCPUs, summing to 28 min.", "r²SCAN relaxation in a fixed cell, 9 runs (spin-polarised, cell with vacuum): from 2.5 min (76 atoms, 6 k-points, 18 steps) to 17 min (152 atoms, 15 k-points, 8 steps) on 16 vCPUs, summing to 75 min.", "r²SCAN relaxation in a fixed cell (228 atoms, 4 k-points, spin-polarised, cell with vacuum, 8 steps): 11 min on 32 vCPUs (Intel Xeon).", "r²SCAN single point, 15 runs (spin-polarised): from 61 s (76 atoms, 6 k-points, cell with vacuum) to 20 min (152 atoms, 28 k-points, cell with vacuum) on 16 vCPUs, summing to 1.7 h.", "r²SCAN single point with band energies, 6 runs (spin-polarised): from 25 s (76 atoms, 4 k-points, bands at 1 k-point) to 31 min (228 atoms, 9 k-points, bands at 14 k-points, cell with vacuum) on 16 vCPUs (Intel Xeon), summing to 1.7 h.", "HSE06 single point with band energies (76 atoms, 4 k-points, bands at 3 k-points, spin-polarised): 3.0 min on 32 vCPUs (AMD EPYC).", "PBEsol+U single point, 2 runs (76 atoms, 4 k-points, spin-polarised): 19 to 21 s each on 16 vCPUs (AMD EPYC).", "PBEsol+U search for the lowest filling of the orbitals (76 atoms, 4 k-points, spin-polarised, light settings): 63 s on 16 vCPUs (AMD EPYC).", "HSE06 single point with band energies (76 atoms, 4 k-points, bands at 3 k-points, spin-polarised): 61 min on 32 vCPUs (AMD EPYC).", "HSE06 single point, 2 runs (76 atoms, spin-polarised, cell with vacuum): 15 min (6 k-points) and 18 min (4 k-points) on 16 vCPUs.", "r²SCAN relaxation in a fixed cell (152 atoms, 4 k-points, spin-polarised, cell with vacuum, 18 steps): 4.7 h on 32 vCPUs (Intel Xeon).", "Together these used 282 vCPU-hours.", "These runs were for 5 cuts of its faces together."]}}